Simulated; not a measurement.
{"formula": "Ca2Al3Sn", "space_group": "R-3m", "property": "electric field gradients and quadrupole couplings", "method": {"name": "r²SCAN", "program": "dft", "known_error": "In our tests on 74 crystals, 83 quadrupole couplings of various elements lay typically 10% from the measured ones, and within 25% four times in five, though small ones can be far off."}, "notes": ["The gradients are for atoms at rest. Vzz is the tensor's principal value of largest size. A coupling is the size of eQVzz/h, for the isotope's tabulated quadrupole moment Q (Stone, IAEA, INDC(NDS)-0833, 2021).", "Spin–orbit coupling is left out, which can move the gradients at and beside Sn. In our tests it moved some heavy elements' by next to nothing, and Bi's in Bi₂Se₃ by over half."], "caution": "Some of these results are doubtful; see the notes after them.", "values": {"sites": {"Ca": {"Vzz_1e21_V_per_m2": -0.2, "asymmetry": 0.0, "isotope": "43Ca", "quadrupole_coupling_size_MHz": 0.202, "highest_NQR_line_MHz": 0.043}, "Al": {"Vzz_1e21_V_per_m2": 1.9, "asymmetry": 0.74, "Vzz_axis": "towards a neighbouring Sn", "isotope": "27Al", "quadrupole_coupling_size_MHz": 6.75, "highest_NQR_line_MHz": 1.86}, "Sn": {"Vzz_1e21_V_per_m2": 13.0, "asymmetry": 0.0}}}, "structure": {"cell": {"a": 5.584, "c": 15.037}, "sites": [["Ca", "6c", 0, 0, 0.3811], ["Al", "9d", 0.5, 0, 0.5], ["Sn", "3a", 0, 0, 0]], "relaxed_in": "r²SCAN", "starting_structure": "a calculated one from the Alexandria database"}, "ground_state": {"method": "r²SCAN", "program": "dft", "energy_above_hull_meV_per_atom": 32, "magnetic_order": "none"}, "notes_on_the_results": {"notes": ["By Löwdin's projections, Al's p orbital along the axis of Vzz holds 0.67 electrons, and the two across it 0.80 each on average. These counts move charge from anions to cations, so they compare only between sites with like neighbours, and to about 0.03 electron. In our tests an imbalance of under 0.2 electron followed the gradient poorly.", "At Ca and Sn, a coarser mesh of k-points may change the gradient by up to a quarter, or by 0.04 × 10²¹ V/m² where it is small."]}, "run_times": {"this_property": ["r²SCAN single point with electric field gradients (6 atoms, 15×15×15 k-mesh): 8 s on 16 vCPUs (AMD EPYC).", "r²SCAN single point with electric field gradients (6 atoms, 12×12×12 k-mesh): 14 s on 4 vCPUs (AMD EPYC).", "r²SCAN single point (6 atoms, 9×9×9 k-mesh): 11 s on 4 vCPUs (AMD EPYC).", "Together these used 3.8 vCPU-minutes."]}}